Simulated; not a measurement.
{"formula": "BaAgMnSe3", "space_group": "P2_1/m", "property": "electric field gradients and quadrupole couplings", "method": {"name": "r²SCAN", "program": "dft", "known_error": "In our tests on 74 crystals, none a known magnet or with a U, 83 quadrupole couplings lay typically 10% from the measured ones, but small ones can be far off, and in four salts with nearly degenerate d orbitals Fe's Mössbauer splittings were mostly 1.6 to 3 times too large."}, "notes": ["The gradients are for atoms at rest. Vzz is the tensor's principal value of largest size. A coupling is the size of eQVzz/h, for the isotope's tabulated quadrupole moment Q (Stone, IAEA, INDC(NDS)-0833, 2021). A site's number counts its element's sites in the structure's order.", "The gradients are those of the magnetic state, whose order, uneven filling of the orbitals or slight distortion can give a site a gradient or an asymmetry that the structure's symmetry forbids. Where it makes a site's atoms differ, the largest is given. An NQR line leaves out the hyperfine field of that order, which would split it.", "The remaining notes are on the crystal's structure and ground state.", "Without a U, r²SCAN can turn an insulating sulfide or selenide with moments into a metal, as r²SCAN did GaV₄S₈ in our tests, though most such metals had no gap in HSE06 either.", "r²SCAN can give a metal moments that are too large, or that the real one lacks, and can choose the wrong order."], "caution": "Some of these results are doubtful; see the notes after them.", "structure": {"cell": {"a": 8.06, "b": 4.183, "c": 9.393, "beta": 109.32}, "sites": [["Ag", "2e", 0.0879, 0.25, 0.0955], ["Ba", "2e", 0.2269, 0.25, 0.7607], ["Mn", "2e", 0.6792, 0.25, 0.6516], ["Se", "2e", 0.1094, 0.25, 0.3788], ["Se", "2e", 0.5452, 0.25, 0.3701], ["Se", "2e", 0.7186, 0.25, 0.9397]], "relaxed_in": "r²SCAN", "starting_structure": "a calculated one from the Open Quantum Materials Database"}, "values": {"sites": {"Ag": {"Vzz_1e21_V_per_m2": -2.7, "asymmetry": 0.94}, "Ba": {"Vzz_1e21_V_per_m2": -2.43, "asymmetry": 0.25, "isotope": "137Ba", "quadrupole_coupling_size_MHz": 13.9, "highest_NQR_line_MHz": 7.01}, "Mn": {"Vzz_1e21_V_per_m2": 1.12, "asymmetry": 0.42, "Vzz_axis": "at 57° to its shortest bond (to Se)", "isotope": "55Mn", "quadrupole_coupling_size_MHz": 8.97, "highest_NQR_line_MHz": 2.61}, "Se1": {"Vzz_1e21_V_per_m2": -6.48, "asymmetry": 0.38}, "Se2": {"Vzz_1e21_V_per_m2": -16.3, "asymmetry": 0.92}, "Se3": {"Vzz_1e21_V_per_m2": -6.9, "asymmetry": 0.98}}}, "ground_state": {"method": "r²SCAN", "program": "dft", "energy_above_hull_meV_per_atom": 75, "magnetic_order": "ferromagnetic"}, "notes_on_the_results": {"notes": ["By Löwdin's projections, Mn's d orbitals hold 5.34 electrons, and dxy + dx²−y² − (dxz + dyz)/2 − dz² is 0.00, with z along the axis of Vzz. These counts move charge from anions to cations, so they compare only between sites with like neighbours, and to about 0.03 electron. A positive imbalance makes Vzz more positive, but uneven p orbitals, which aren't counted, often outweigh it.", "At Ag, Ba, Se1, Se2 and Se3, a coarser mesh of k-points may change the gradient by up to a quarter, or by 0.04 × 10²¹ V/m² where it is small.", "Where the asymmetry is near 1, Vzz's sign and axis say little."]}, "run_times": {"this_property": ["r²SCAN single point with electric field gradients, 2 runs (12 atoms, spin-polarised): 56 s (300 k-points) and 2.4 min (630 k-points) on 16 vCPUs (AMD EPYC).", "r²SCAN single point (12 atoms, 336 k-points, spin-polarised): 1.8 min on 16 vCPUs (AMD EPYC).", "Together these used 82 vCPU-minutes."]}}